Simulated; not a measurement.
{"formula": "C5H11Cl2N3", "space_group": "P2_1", "property": "Bader charges", "method": {"name": "r²SCAN+rVV10, with Bader's analysis of the density", "program": "our DFT code", "known_error": "In our tests on over 100 crystals, our DFT code's and VASP's mean charges of an element differed by 0.01 e in the median, and by about 0.3 e at most, in perchlorates, where our DFT code's match a calculation with all the electrons."}, "notes": ["Sites are numbered by element in the order of the structure's list, and are given only where an element's atoms differ by 0.05 e or more.", "A Bader charge is not an oxidation state: in a salt it's usually smaller, and in an alloy it also counts how the atoms share the space.", "Our own script averages the atoms' charges, and gives any maximum of the density on a bond between two like atoms of a non-metal or metalloid to those atoms.", "The remaining notes are on the crystal's structure and ground state.", "In a crystal of molecules, the gap in r²SCAN+rVV10 was typically 35 to 45% narrower than by G₀W₀ in our tests."], "values": {"mean_charges_e": {"C": 0.45, "H": 0.29, "N": -1.29, "Cl": -0.78}, "charges_of_unlike_sites_e": {"C1": 0.3, "C2": 0.43, "C3": 1.12, "C4": 0.04, "C5": 0.38, "H1": 0.48, "H2": 0.21, "H3": 0.07, "H4": 0.49, "H5": 0.09, "H6": 0.06, "H7": 0.48, "H8": 0.52, "H9": 0.06, "H10": 0.52, "H11": 0.17, "N1": -1.15, "N2": -1.35, "N3": -1.36}, "mean_basin_volumes_Å3": {"C": 9.0, "H": 4.5, "N": 13.3, "Cl": 35.1}}, "structure": {"cell": {"a": 4.422, "b": 12.422, "c": 7.469, "beta": 92.66}, "sites": [["C", "2a", 0.009, 0, 0.4834], ["C", "2a", -0.01, 0.4178, 0.8215], ["C", "2a", 0.0067, 0.8152, 0.9357], ["C", "2a", 0.0853, 0.0144, 0.2884], ["C", "2a", 0.1964, 0.3375, 0.8021], ["H", "2a", 0.0221, 0.5971, 0.2916], ["H", "2a", 0.0637, 0.7835, 0.807], ["H", "2a", 0.0442, 0.5824, 0.7695], ["H", "2a", 0.1305, 0.659, 0.4813], ["H", "2a", 0.1635, 0.9435, 0.5524], ["H", "2a", 0.2215, 0.4703, 0.5032], ["H", "2a", 0.2394, 0.1404, 0.5648], ["H", "2a", 0.2935, 0.9506, 0.961], ["H", "2a", 0.3243, 0.0353, 0.2782], ["H", "2a", 0.3244, 0.2077, 0.9745], ["H", "2a", 0.3428, 0.3188, 0.6943], ["N", "2a", 0.0295, 0.1055, 0.5762], ["N", "2a", 0.1342, 0.9007, 0.0153], ["N", "2a", 0.1943, 0.2759, 0.9551], ["Cl", "2a", 0.4152, 0.5744, 0.1115], ["Cl", "2a", 0.4709, 0.7515, 0.596]], "relaxed_in": "r²SCAN+rVV10", "starting_structure": "a measured one from the Crystallography Open Database"}, "ground_state": {"method": "r²SCAN+rVV10", "program": "our DFT code", "energy_above_hull_meV_per_atom": 139, "magnetic_order": "none"}, "run_times": {"this_property": ["Our DFT code, r²SCAN+rVV10 single point with Bader charges (42 atoms, 96 k-points): 25 s on 16 vCPUs (AMD EPYC)."]}}